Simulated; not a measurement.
{"material": "amorphous Pr₀.₉Sc₀.₁O₁.₅ on GaN", "family": "amorphous insulators on GaN and silicon carbide", "design": {"channel": "GaN", "host": "Pr", "guest": "Sc", "share": 0.1, "nitrogen": 0}, "what": "one periodic stack of amorphous Pr₀.₉Sc₀.₁O₁.₅ and GaN(0001), with two interfaces", "formula": "Ga120Pr36Sc4H18N120O69", "method": "Quenched from the melt with the learned potential PET-MAD, and partly relaxed in r²SCAN (our DFT code) with the channel's inner planes held. The barriers use this stack's line-up, HSE06 edges for the channel, and dielectric-dependent PBE0 edges for the vibrating glass. The channel is two mirrored halves, whose backs are capped with hydrogen and face each other across a gap.", "check_against_measurements": {"summary": "Barriers for holes were compared with 18 photoemission values from three groups, mostly of simple oxides on GaN. A change of insulator within one group's values was 0.63 eV off, against 1.03 eV for predicting no change, but among the metal oxides alone it was hardly better than predicting no change. Barriers for electrons failed the same check (1.6 eV off, no better than no change), and oxynitrides, the interface's own dipole and the other properties are unchecked.", "properties": {"barrier for holes": {"bar": "missed, with an error in a change of 0.63 eV, where 0.5 was allowed and predicting no change gives 1.03", "least_change_taken_as_resolved": "0.65 eV"}}, "failed": {"barrier for electrons": "an error in a change of 1.63 eV, against a bar of 0.50 and 1.60 for predicting no change"}}, "known_limit": "Against 12 measured cases on GaN and SiC, ten of this method's conduction edges were within about 0.8 eV, as often high as low. MgO's was about 3 eV too low, and that of an oxide of Al and Ti 1.5 eV too high. So a change in the barrier for electrons between insulators was no better than predicting none. Where our DFT code holds a lanthanide's 4f shell in the core, it uses pslibrary's PAW files with an added f projector. That projector was set by agreement with VASP, so a repeat in VASP isn't wholly independent.", "caveats": ["The learned potential treated Pr as La. DFT has Pr with its 4f shell in the core, so the edges leave out any 4f levels.", "By our own rule, a cell is partly crystallised if its cations' strongest Bragg peak is over half a perfect crystal's. Glassy ones have 0.15 to 0.4 of it, and some lie between.", "The hybrid's gaps of these glasses can miss those of real films by about 2 eV either way. Silica's is 9.9 eV against a measured 8.9 (Afanas'ev and Stesmans, 2000), and MgO's barriers on GaN are 2.3 eV for holes and 0.1 for electrons, against a measured 1.2 and 2.8 (Supardan and colleagues, 2019)."], "quench_ps": 13.8, "partly_crystallised": false, "strongest_bragg_peak_of_the_cations": 0.368, "barriers_ev": {"electrons": 0.781, "holes": 1.023}, "r2scan_gap_at_one_k_point_ev": 2.379, "largest_force_left_ev_angstrom": 0.094, "structure_from_learned_potential": {"lattice_angstrom": [[9.567, 5.524, 0.0], [-9.567, 5.524, 0.0], [0.0, 0.0, 48.161]], "sites_fractional": [["Ga", 0.0125, 0.5, 0.5788], ["Ga", 0.1589, 0.828, 0.5829], ["Ga", 0.0035, 0.0066, 0.5859], ["Ga", 0.1658, 0.3498, 0.5796], ["Ga", 0.3157, 0.6531, 0.5789], ["Ga", 0.3301, 0.1674, 0.5811], ["Ga", 0.5032, 0.5119, 0.5803], ["Ga", 0.6601, 0.8342, 0.5835], ["Ga", 0.4921, 0.9985, 0.5836], ["Ga", 0.6694, 0.3318, 0.5858], ["Ga", 0.8323, 0.6618, 0.5846], ["Ga", 0.8417, 0.1696, 0.5839], ["N", 0.164, 0.6729, 0.566], ["N", 0.3263, 0.9978, 0.5691], ["N", 0.164, 0.1756, 0.5704], ["N", 0.3366, 0.5013, 0.566], ["N", 0.4889, 0.8275, 0.5706], ["N", 0.504, 0.3387, 0.5709], ["N", 0.6723, 0.6735, 0.5691], ["N", 0.8324, 0.9988, 0.571], ["N", 0.6673, 0.1638, 0.5712], ["N", 0.8379, 0.4971, 0.5711], ["N", 0.9962, 0.8357, 0.5709], ["N", 0.9944, 0.3289, 0.5662], ["Ga", 0.1664, 0.6683, 0.5266], ["Ga", 0.3323, 0.9988, 0.5287], ["Ga", 0.1653, 0.1669, 0.529], ["Ga", 0.334, 0.4998, 0.5265], ["Ga", 0.4993, 0.8332, 0.529], ["Ga", 0.5012, 0.334, 0.5292], ["Ga", 0.6684, 0.6685, 0.5287], ["Ga", 0.8338, 0.0, 0.5297], ["Ga", 0.6674, 0.1667, 0.5298], ["Ga", 0.833, 0.4995, 0.5293], ["Ga", 0.9992, 0.8338, 0.5297], ["Ga", 0.9985, 0.3318, 0.5268], ["N", 0.0, 0.5, 0.5154], ["N", 0.1667, 0.8333, 0.5154], ["N", 0.0, 0.0, 0.5154], ["N", 0.1667, 0.3333, 0.5154], ["N", 0.3333, 0.6667, 0.5154], ["N", 0.3333, 0.1667, 0.5154], ["N", 0.5, 0.5, 0.5154], ["N", 0.6667, 0.8333, 0.5154], ["N", 0.5, 0.0, 0.5154], ["N", 0.6667, 0.3333, 0.5154], ["N", 0.8333, 0.6667, 0.5154], ["N", 0.8333, 0.1667, 0.5154], ["Ga", 0.0, 0.5, 0.4747], ["Ga", 0.1667, 0.8333, 0.4747], ["Ga", 0.0, 0.0, 0.4747], ["Ga", 0.1667, 0.3333, 0.4747], ["Ga", 0.3333, 0.6667, 0.4747], ["Ga", 0.3333, 0.1667, 0.4747], ["Ga", 0.5, 0.5, 0.4747], ["Ga", 0.6667, 0.8333, 0.4747], ["Ga", 0.5, 0.0, 0.4747], ["Ga", 0.6667, 0.3333, 0.4747], ["Ga", 0.8333, 0.6667, 0.4747], ["Ga", 0.8333, 0.1667, 0.4747], ["N", 0.1667, 0.6667, 0.4614], ["N", 0.3333, 1.0, 0.4614], ["N", 0.1667, 0.1667, 0.4614], ["N", 0.3333, 0.5, 0.4614], ["N", 0.5, 0.8333, 0.4614], ["N", 0.5, 0.3333, 0.4614], ["N", 0.6667, 0.6667, 0.4614], ["N", 0.8333, 1.0, 0.4614], ["N", 0.6667, 0.1667, 0.4614], ["N", 0.8333, 0.5, 0.4614], ["N", 0.0, 0.8333, 0.4614], ["N", 1.0, 0.3333, 0.4614], ["Ga", 0.1667, 0.6667, 0.4208], ["Ga", 0.3333, 1.0, 0.4208], ["Ga", 0.1667, 0.1667, 0.4208], ["Ga", 0.3333, 0.5, 0.4208], ["Ga", 0.5, 0.8333, 0.4208], ["Ga", 0.5, 0.3333, 0.4208], ["Ga", 0.6667, 0.6667, 0.4208], ["Ga", 0.8333, 1.0, 0.4208], ["Ga", 0.6667, 0.1667, 0.4208], ["Ga", 0.8333, 0.5, 0.4208], ["Ga", 0.0, 0.8333, 0.4208], ["Ga", 1.0, 0.3333, 0.4208], ["N", 0.0, 0.5, 0.4075], ["N", 0.1667, 0.8333, 0.4075], ["N", 0.0, 0.0, 0.4075], ["N", 0.1667, 0.3333, 0.4075], ["N", 0.3333, 0.6667, 0.4075], ["N", 0.3333, 0.1667, 0.4075], ["N", 0.5, 0.5, 0.4075], ["N", 0.6667, 0.8333, 0.4075], ["N", 0.5, 0.0, 0.4075], ["N", 0.6667, 0.3333, 0.4075], ["N", 0.8333, 0.6667, 0.4075], ["N", 0.8333, 0.1667, 0.4075], ["Ga", 0.0, 0.5, 0.3669], ["Ga", 0.1667, 0.8333, 0.3669], ["Ga", 0.0, 0.0, 0.3669], ["Ga", 0.1667, 0.3333, 0.3669], ["Ga", 0.3333, 0.6667, 0.3669], ["Ga", 0.3333, 0.1667, 0.3669], ["Ga", 0.5, 0.5, 0.3669], ["Ga", 0.6667, 0.8333, 0.3669], ["Ga", 0.5, 0.0, 0.3669], ["Ga", 0.6667, 0.3333, 0.3669], ["Ga", 0.8333, 0.6667, 0.3669], ["Ga", 0.8333, 0.1667, 0.3669], ["N", 0.1667, 0.6667, 0.3536], ["N", 0.3333, 1.0, 0.3536], ["N", 0.1667, 0.1667, 0.3536], ["N", 0.3333, 0.5, 0.3536], ["N", 0.5, 0.8333, 0.3536], ["N", 0.5, 0.3333, 0.3536], ["N", 0.6667, 0.6667, 0.3536], ["N", 0.8333, 1.0, 0.3536], ["N", 0.6667, 0.1667, 0.3536], ["N", 0.8333, 0.5, 0.3536], ["N", 0.0, 0.8333, 0.3536], ["N", 1.0, 0.3333, 0.3536], ["H", 0.3333, 1.0, 0.3324], ["H", 0.1667, 0.1667, 0.3324], ["H", 0.3333, 0.5, 0.3324], ["H", 0.5, 0.8333, 0.3324], ["H", 0.6667, 0.6667, 0.3324], ["H", 0.6667, 0.1667, 0.3324], ["H", 0.8333, 0.5, 0.3324], ["H", 0.0, 0.8333, 0.3324], ["H", 1.0, 0.3333, 0.3324], ["Ga", 0.0026, 0.494, 0.9962], ["Ga", 0.1671, 0.8262, 0.0009], ["Ga", 0.0022, 0.9963, 0.9977], ["Ga", 0.1723, 0.3285, 0.9981], ["Ga", 0.3323, 0.6648, 0.9961], ["Ga", 0.3452, 0.1583, 0.0002], ["Ga", 0.4991, 0.4932, 0.9998], ["Ga", 0.6643, 0.8242, 0.9996], ["Ga", 0.4981, 0.9986, 0.0075], ["Ga", 0.6627, 0.3313, 0.0096], ["Ga", 0.8297, 0.6596, 0.9984], ["Ga", 0.8369, 0.1698, 0.002], ["N", 0.1651, 0.6583, 0.0124], ["N", 0.33, 0.9909, 0.016], ["N", 0.1732, 0.1605, 0.0115], ["N", 0.3354, 0.5007, 0.0119], ["N", 0.4992, 0.8304, 0.0124], ["N", 0.4967, 0.3295, 0.0161], ["N", 0.6658, 0.6608, 0.0134], ["N", 0.8327, 0.9968, 0.0121], ["N", 0.6657, 0.1643, 0.0155], ["N", 0.8358, 0.4953, 0.0126], ["N", 0.9977, 0.8273, 0.0123], ["N", 0.0068, 0.3325, 0.0129], ["Ga", 0.1669, 0.665, 0.053], ["Ga", 0.3311, 0.9992, 0.0558], ["Ga", 0.1669, 0.166, 0.0529], ["Ga", 0.3331, 0.5002, 0.0528], ["Ga", 0.4992, 0.8299, 0.0542], ["Ga", 0.4972, 0.3333, 0.0559], ["Ga", 0.6667, 0.6654, 0.0537], ["Ga", 0.8338, 0.9989, 0.0533], ["Ga", 0.6677, 0.1658, 0.0565], ["Ga", 0.8375, 0.503, 0.0543], ["Ga", 0.9997, 0.8332, 0.0532], ["Ga", 0.0026, 0.335, 0.0534], ["N", 0.0, 0.5, 0.0672], ["N", 0.1667, 0.8333, 0.0672], ["N", 0.0, 0.0, 0.0672], ["N", 0.1667, 0.3333, 0.0672], ["N", 0.3333, 0.6667, 0.0672], ["N", 0.3333, 0.1667, 0.0672], ["N", 0.5, 0.5, 0.0672], ["N", 0.6667, 0.8333, 0.0672], ["N", 0.5, 0.0, 0.0672], ["N", 0.6667, 0.3333, 0.0672], ["N", 0.8333, 0.6667, 0.0672], ["N", 0.8333, 0.1667, 0.0672], ["Ga", 0.0, 0.5, 0.1079], ["Ga", 0.1667, 0.8333, 0.1079], ["Ga", 0.0, 0.0, 0.1079], ["Ga", 0.1667, 0.3333, 0.1079], ["Ga", 0.3333, 0.6667, 0.1079], ["Ga", 0.3333, 0.1667, 0.1079], ["Ga", 0.5, 0.5, 0.1079], ["Ga", 0.6667, 0.8333, 0.1079], ["Ga", 0.5, 0.0, 0.1079], ["Ga", 0.6667, 0.3333, 0.1079], ["Ga", 0.8333, 0.6667, 0.1079], ["Ga", 0.8333, 0.1667, 0.1079], ["N", 0.1667, 0.6667, 0.1211], ["N", 0.3333, 1.0, 0.1211], ["N", 0.1667, 0.1667, 0.1211], ["N", 0.3333, 0.5, 0.1211], ["N", 0.5, 0.8333, 0.1211], ["N", 0.5, 0.3333, 0.1211], ["N", 0.6667, 0.6667, 0.1211], ["N", 0.8333, 1.0, 0.1211], ["N", 0.6667, 0.1667, 0.1211], ["N", 0.8333, 0.5, 0.1211], ["N", 0.0, 0.8333, 0.1211], ["N", 1.0, 0.3333, 0.1211], ["Ga", 0.1667, 0.6667, 0.1618], ["Ga", 0.3333, 1.0, 0.1618], ["Ga", 0.1667, 0.1667, 0.1618], ["Ga", 0.3333, 0.5, 0.1618], ["Ga", 0.5, 0.8333, 0.1618], ["Ga", 0.5, 0.3333, 0.1618], ["Ga", 0.6667, 0.6667, 0.1618], ["Ga", 0.8333, 1.0, 0.1618], ["Ga", 0.6667, 0.1667, 0.1618], ["Ga", 0.8333, 0.5, 0.1618], ["Ga", 0.0, 0.8333, 0.1618], ["Ga", 1.0, 0.3333, 0.1618], ["N", 0.0, 0.5, 0.1751], ["N", 0.1667, 0.8333, 0.1751], ["N", 0.0, 0.0, 0.1751], ["N", 0.1667, 0.3333, 0.1751], ["N", 0.3333, 0.6667, 0.1751], ["N", 0.3333, 0.1667, 0.1751], ["N", 0.5, 0.5, 0.1751], ["N", 0.6667, 0.8333, 0.1751], ["N", 0.5, 0.0, 0.1751], ["N", 0.6667, 0.3333, 0.1751], ["N", 0.8333, 0.6667, 0.1751], ["N", 0.8333, 0.1667, 0.1751], ["Ga", 0.0, 0.5, 0.2157], ["Ga", 0.1667, 0.8333, 0.2157], ["Ga", 0.0, 0.0, 0.2157], ["Ga", 0.1667, 0.3333, 0.2157], ["Ga", 0.3333, 0.6667, 0.2157], ["Ga", 0.3333, 0.1667, 0.2157], ["Ga", 0.5, 0.5, 0.2157], ["Ga", 0.6667, 0.8333, 0.2157], ["Ga", 0.5, 0.0, 0.2157], ["Ga", 0.6667, 0.3333, 0.2157], ["Ga", 0.8333, 0.6667, 0.2157], ["Ga", 0.8333, 0.1667, 0.2157], ["N", 0.1667, 0.6667, 0.229], ["N", 0.3333, 1.0, 0.229], ["N", 0.1667, 0.1667, 0.229], ["N", 0.3333, 0.5, 0.229], ["N", 0.5, 0.8333, 0.229], ["N", 0.5, 0.3333, 0.229], ["N", 0.6667, 0.6667, 0.229], ["N", 0.8333, 1.0, 0.229], ["N", 0.6667, 0.1667, 0.229], ["N", 0.8333, 0.5, 0.229], ["N", 0.0, 0.8333, 0.229], ["N", 1.0, 0.3333, 0.229], ["H", 0.3333, 1.0, 0.2502], ["H", 0.1667, 0.1667, 0.2502], ["H", 0.3333, 0.5, 0.2502], ["H", 0.5, 0.8333, 0.2502], ["H", 0.6667, 0.6667, 0.2502], ["H", 0.6667, 0.1667, 0.2502], ["H", 0.8333, 0.5, 0.2502], ["H", 0.0, 0.8333, 0.2502], ["H", 1.0, 0.3333, 0.2502], ["O", 0.1096, 0.3309, 0.7078], ["O", 0.5522, 0.0661, 0.7878], ["Pr", 0.4131, 0.4872, 0.7747], ["Pr", 0.6905, 0.1392, 0.6452], ["O", 0.9173, 0.9357, 0.7344], ["Pr", 0.7534, 0.8319, 0.7723], ["O", 0.9656, 0.52, 0.8213], ["Pr", 0.0453, 0.8145, 0.7201], ["O", 0.3332, 0.5786, 0.8541], ["O", 0.9745, 0.7459, 0.8475], ["O", 0.8396, 0.3309, 0.6794], ["Pr", 0.1224, 0.5778, 0.6499], ["O", 0.6405, 0.8397, 0.622], ["O", 0.4798, 0.0111, 0.6213], ["O", 0.5411, 0.4128, 0.6848], ["O", 0.4089, 0.4972, 0.9121], ["O", 0.6555, 0.318, 0.6244], ["O", 0.3467, 0.7701, 0.6541], ["O", 0.8209, 0.6413, 0.9605], ["Pr", 0.7429, 0.5414, 0.8249], ["O", 0.4161, 0.9266, 0.8742], ["O", 0.5082, 0.4525, 0.9635], ["O", 0.6494, 0.8044, 0.9614], ["O", 0.3799, 0.1729, 0.8559], ["O", 0.8076, 0.188, 0.9655], ["Pr", 0.7773, 0.4963, 0.6878], ["O", 0.9003, 0.2755, 0.7527], ["Pr", 0.4116, 0.192, 0.7103], ["Pr", 0.5019, 0.8052, 0.8453], ["Pr", 0.629, 0.6148, 0.9309], ["O", 0.8489, 0.6732, 0.899], ["O", 0.7045, 0.062, 0.8473], ["O", 0.247, 0.0112, 0.9131], ["Pr", 0.7387, 0.1736, 0.7183], ["O", 0.0142, 0.0134, 0.6249], ["O", 0.5859, 0.4182, 0.7877], ["O", 0.8075, 0.6364, 0.6223], ["Pr", 0.37, 0.4792, 0.7024], ["Pr", 0.9192, 0.159, 0.8776], ["O", 0.3098, 0.3387, 0.8157], ["O", 0.856, 0.3376, 0.8967], ["Sc", 0.7475, 0.8599, 0.7051], ["Pr", 0.7866, 0.1976, 0.8077], ["O", 0.5277, 0.7338, 0.7932], ["Pr", 0.3944, 0.8271, 0.6998], ["Pr", 0.0193, 0.8126, 0.9364], ["O", 0.6217, 0.6097, 0.7426], ["O", 0.2677, 0.2069, 0.674], ["Pr", 0.7462, 0.3267, 0.9399], ["Pr", 0.4172, 0.8381, 0.7712], ["Pr", 0.1651, 0.4941, 0.8195], ["Pr", 0.7924, 0.0061, 0.9408], ["Pr", 0.0921, 0.1228, 0.8186], ["Sc", 0.8464, 0.8103, 0.8699], ["Pr", 0.5877, 0.1721, 0.8775], ["Pr", 0.8243, 0.8211, 0.6434], ["Pr", 0.0642, 0.2053, 0.6604], ["O", 0.839, 0.0279, 0.6802], ["Pr", 0.4447, 0.1902, 0.8081], ["O", 0.2805, 0.4938, 0.6598], ["Pr", 0.474, 0.3589, 0.6392], ["O", 0.1899, 0.3258, 0.9601], ["O", 0.663, 0.3017, 0.8333], ["O", 0.6351, 0.9166, 0.7319], ["O", 0.1396, 0.7779, 0.6205], ["O", 0.1189, 0.6554, 0.6937], ["O", 0.2069, 0.999, 0.8073], ["O", 0.1791, 0.763, 0.7559], ["O", 0.0135, 0.0109, 0.8596], ["O", 0.4282, 0.1506, 0.9668], ["O", 0.5679, 0.3346, 0.9109], ["Pr", 0.084, 0.5169, 0.7354], ["O", 0.1974, 0.8459, 0.9637], ["O", 0.8535, 0.7523, 0.6881], ["O", 0.8982, 0.2084, 0.6212], ["O", 0.1438, 0.7105, 0.9035], ["O", 0.3174, 0.1574, 0.6188], ["O", 0.9861, 0.9853, 0.9594], ["O", 0.2614, 0.9522, 0.6999], ["O", 0.1465, 0.2989, 0.8933], ["O", 0.991, 0.4809, 0.9581], ["O", 0.3348, 0.6804, 0.9579], ["Sc", 0.7159, 0.5066, 0.754], ["O", 0.5398, 0.0763, 0.6869], ["Pr", 0.0816, 0.7593, 0.8005], ["Pr", 0.0601, 0.1956, 0.7469], ["O", 0.3407, 0.6366, 0.7312], ["O", 0.6142, 0.0777, 0.9221], ["O", 0.6742, 0.6928, 0.8476], ["O", 0.4801, 0.5442, 0.6174], ["Pr", 0.3746, 0.9003, 0.931], ["Pr", 0.9671, 0.5683, 0.8775], ["Pr", 0.2831, 0.9716, 0.6458], ["O", 0.9991, 0.2656, 0.8348], ["O", 0.8941, 0.5753, 0.731], ["O", 0.7937, 0.9142, 0.8978], ["O", 0.1645, 0.5037, 0.6049], ["O", 0.3167, 0.2961, 0.7413], ["Pr", 0.3462, 0.2522, 0.9355], ["O", 0.2914, 0.7544, 0.8132], ["Sc", 0.4667, 0.6859, 0.6434], ["O", 0.5628, 0.7279, 0.68], ["Pr", 0.1848, 0.4848, 0.9314], ["Pr", 0.3544, 0.3938, 0.8696], ["Pr", 0.2156, 0.9459, 0.8677], ["O", 0.1753, 0.4305, 0.7738], ["O", 0.6483, 0.3272, 0.7283], ["O", 0.8401, 0.6763, 0.7843], ["O", 0.9043, 0.0564, 0.789]]}, "structure_after_r2scan": {"lattice_angstrom": [[9.567, 5.524, 0.0], [-9.567, 5.524, 0.0], [0.0, 0.0, 48.161]], "sites_fractional": [["Ga", 0.0122, 0.5017, 0.5796], ["Ga", 0.1591, 0.8298, 0.5832], ["Ga", 0.0036, 0.0088, 0.5865], ["Ga", 0.1647, 0.3507, 0.5799], ["Ga", 0.3145, 0.6545, 0.5794], ["Ga", 0.3302, 0.1695, 0.5816], ["Ga", 0.5012, 0.5143, 0.5804], ["Ga", 0.6606, 0.8357, 0.5838], ["Ga", 0.4936, 0.0013, 0.5839], ["Ga", 0.6684, 0.3353, 0.5855], ["Ga", 0.8319, 0.6663, 0.5859], ["Ga", 0.842, 0.1714, 0.584], ["N", 0.1632, 0.6742, 0.5661], ["N", 0.3269, 0.0, 0.5694], ["N", 0.1639, 0.1767, 0.5705], ["N", 0.334, 0.5026, 0.566], ["N", 0.489, 0.8292, 0.5708], ["N", 0.5029, 0.3412, 0.5707], ["N", 0.6715, 0.6748, 0.5692], ["N", 0.8327, 0.0007, 0.571], ["N", 0.6681, 0.1674, 0.5712], ["N", 0.8382, 0.5012, 0.5716], ["N", 0.9966, 0.838, 0.5712], ["N", 0.9946, 0.3312, 0.5663], ["Ga", 0.1663, 0.6684, 0.5269], ["Ga", 0.3322, 0.999, 0.529], ["Ga", 0.1652, 0.1671, 0.5293], ["Ga", 0.3336, 0.4999, 0.5267], ["Ga", 0.499, 0.8333, 0.5293], ["Ga", 0.501, 0.3344, 0.5294], ["Ga", 0.6687, 0.6688, 0.529], ["Ga", 0.834, 0.0002, 0.5299], ["Ga", 0.6676, 0.1672, 0.53], ["Ga", 0.8334, 0.5004, 0.5298], ["Ga", 0.9991, 0.8341, 0.5301], ["Ga", 0.9985, 0.3322, 0.527], ["N", 0.0, 0.5, 0.5154], ["N", 0.1667, 0.8333, 0.5154], ["N", 0.0, 0.0, 0.5154], ["N", 0.1667, 0.3333, 0.5154], ["N", 0.3333, 0.6667, 0.5154], ["N", 0.3333, 0.1667, 0.5154], ["N", 0.5, 0.5, 0.5154], ["N", 0.6667, 0.8333, 0.5154], ["N", 0.5, 0.0, 0.5154], ["N", 0.6667, 0.3333, 0.5154], ["N", 0.8333, 0.6667, 0.5154], ["N", 0.8333, 0.1667, 0.5154], ["Ga", 0.0, 0.5, 0.4747], ["Ga", 0.1667, 0.8333, 0.4747], ["Ga", 0.0, 0.0, 0.4747], ["Ga", 0.1667, 0.3333, 0.4747], ["Ga", 0.3333, 0.6667, 0.4747], ["Ga", 0.3333, 0.1667, 0.4747], ["Ga", 0.5, 0.5, 0.4747], ["Ga", 0.6667, 0.8333, 0.4747], ["Ga", 0.5, 0.0, 0.4747], ["Ga", 0.6667, 0.3333, 0.4747], ["Ga", 0.8333, 0.6667, 0.4747], ["Ga", 0.8333, 0.1667, 0.4747], ["N", 0.1667, 0.6667, 0.4614], ["N", 0.3333, 1.0, 0.4614], ["N", 0.1667, 0.1667, 0.4614], ["N", 0.3333, 0.5, 0.4614], ["N", 0.5, 0.8333, 0.4614], ["N", 0.5, 0.3333, 0.4614], ["N", 0.6667, 0.6667, 0.4614], ["N", 0.8333, 1.0, 0.4614], ["N", 0.6667, 0.1667, 0.4614], ["N", 0.8333, 0.5, 0.4614], ["N", 0.0, 0.8333, 0.4614], ["N", 1.0, 0.3333, 0.4614], ["Ga", 0.1667, 0.6667, 0.4208], ["Ga", 0.3333, 1.0, 0.4208], ["Ga", 0.1667, 0.1667, 0.4208], ["Ga", 0.3333, 0.5, 0.4208], ["Ga", 0.5, 0.8333, 0.4208], ["Ga", 0.5, 0.3333, 0.4208], ["Ga", 0.6667, 0.6667, 0.4208], ["Ga", 0.8333, 1.0, 0.4208], ["Ga", 0.6667, 0.1667, 0.4208], ["Ga", 0.8333, 0.5, 0.4208], ["Ga", 0.0, 0.8333, 0.4208], ["Ga", 1.0, 0.3333, 0.4208], ["N", 0.0, 0.5, 0.4075], ["N", 0.1667, 0.8333, 0.4075], ["N", 0.0, 0.0, 0.4075], ["N", 0.1667, 0.3333, 0.4075], ["N", 0.3333, 0.6667, 0.4075], ["N", 0.3333, 0.1667, 0.4075], ["N", 0.5, 0.5, 0.4075], ["N", 0.6667, 0.8333, 0.4075], ["N", 0.5, 0.0, 0.4075], ["N", 0.6667, 0.3333, 0.4075], ["N", 0.8333, 0.6667, 0.4075], ["N", 0.8333, 0.1667, 0.4075], ["Ga", 0.0, 0.5, 0.3669], ["Ga", 0.1667, 0.8333, 0.3669], ["Ga", 0.0, 0.0, 0.3669], ["Ga", 0.1667, 0.3333, 0.3669], ["Ga", 0.3333, 0.6667, 0.3669], ["Ga", 0.3333, 0.1667, 0.3669], ["Ga", 0.5, 0.5, 0.3669], ["Ga", 0.6667, 0.8333, 0.3669], ["Ga", 0.5, 0.0, 0.3669], ["Ga", 0.6667, 0.3333, 0.3669], ["Ga", 0.8333, 0.6667, 0.3669], ["Ga", 0.8333, 0.1667, 0.3669], ["N", 0.1667, 0.6667, 0.3536], ["N", 0.3333, 1.0, 0.3536], ["N", 0.1667, 0.1667, 0.3536], ["N", 0.3333, 0.5, 0.3536], ["N", 0.5, 0.8333, 0.3536], ["N", 0.5, 0.3333, 0.3536], ["N", 0.6667, 0.6667, 0.3536], ["N", 0.8333, 1.0, 0.3536], ["N", 0.6667, 0.1667, 0.3536], ["N", 0.8333, 0.5, 0.3536], ["N", 0.0, 0.8333, 0.3536], ["N", 1.0, 0.3333, 0.3536], ["H", 0.3333, 1.0, 0.3324], ["H", 0.1667, 0.1667, 0.3324], ["H", 0.3333, 0.5, 0.3324], ["H", 0.5, 0.8333, 0.3324], ["H", 0.6667, 0.6667, 0.3324], ["H", 0.6667, 0.1667, 0.3324], ["H", 0.8333, 0.5, 0.3324], ["H", 0.0, 0.8333, 0.3324], ["H", 1.0, 0.3333, 0.3324], ["Ga", 0.0041, 0.4929, 0.9962], ["Ga", 0.1688, 0.8294, 0.0002], ["Ga", 0.9996, 0.9956, 0.9977], ["Ga", 0.1772, 0.3294, 0.9983], ["Ga", 0.337, 0.6731, 0.9954], ["Ga", 0.345, 0.1578, 0.0039], ["Ga", 0.5047, 0.4963, 0.0005], ["Ga", 0.6637, 0.8225, 0.999], ["Ga", 0.5004, 0.015, 0.0017], ["Ga", 0.6511, 0.3237, 0.0044], ["Ga", 0.8339, 0.6603, 0.9976], ["Ga", 0.8392, 0.1682, 0.002], ["N", 0.1662, 0.6605, 0.0118], ["N", 0.3295, 0.989, 0.0167], ["N", 0.1719, 0.1594, 0.012], ["N", 0.3399, 0.506, 0.0113], ["N", 0.5024, 0.8404, 0.0107], ["N", 0.4945, 0.3307, 0.0173], ["N", 0.6706, 0.663, 0.0136], ["N", 0.8321, 0.9946, 0.0124], ["N", 0.6715, 0.1682, 0.0152], ["N", 0.8311, 0.4899, 0.0109], ["N", 0.9994, 0.8285, 0.0122], ["N", 0.0109, 0.3323, 0.0129], ["Ga", 0.167, 0.6655, 0.0526], ["Ga", 0.3323, 0.998, 0.0558], ["Ga", 0.1665, 0.1656, 0.0533], ["Ga", 0.3341, 0.5016, 0.0525], ["Ga", 0.4997, 0.8337, 0.0526], ["Ga", 0.4992, 0.3339, 0.0563], ["Ga", 0.6678, 0.6663, 0.0536], ["Ga", 0.8331, 0.9984, 0.0532], ["Ga", 0.6674, 0.1664, 0.0552], ["Ga", 0.8347, 0.5001, 0.0529], ["Ga", 0.9998, 0.833, 0.0529], ["Ga", 0.0025, 0.3346, 0.0533], ["N", 0.0, 0.5, 0.0672], ["N", 0.1667, 0.8333, 0.0672], ["N", 0.0, 0.0, 0.0672], ["N", 0.1667, 0.3333, 0.0672], ["N", 0.3333, 0.6667, 0.0672], ["N", 0.3333, 0.1667, 0.0672], ["N", 0.5, 0.5, 0.0672], ["N", 0.6667, 0.8333, 0.0672], ["N", 0.5, 0.0, 0.0672], ["N", 0.6667, 0.3333, 0.0672], ["N", 0.8333, 0.6667, 0.0672], ["N", 0.8333, 0.1667, 0.0672], ["Ga", 0.0, 0.5, 0.1079], ["Ga", 0.1667, 0.8333, 0.1079], ["Ga", 0.0, 0.0, 0.1079], ["Ga", 0.1667, 0.3333, 0.1079], ["Ga", 0.3333, 0.6667, 0.1079], ["Ga", 0.3333, 0.1667, 0.1079], ["Ga", 0.5, 0.5, 0.1079], ["Ga", 0.6667, 0.8333, 0.1079], ["Ga", 0.5, 0.0, 0.1079], ["Ga", 0.6667, 0.3333, 0.1079], ["Ga", 0.8333, 0.6667, 0.1079], ["Ga", 0.8333, 0.1667, 0.1079], ["N", 0.1667, 0.6667, 0.1211], ["N", 0.3333, 1.0, 0.1211], ["N", 0.1667, 0.1667, 0.1211], ["N", 0.3333, 0.5, 0.1211], ["N", 0.5, 0.8333, 0.1211], ["N", 0.5, 0.3333, 0.1211], ["N", 0.6667, 0.6667, 0.1211], ["N", 0.8333, 1.0, 0.1211], ["N", 0.6667, 0.1667, 0.1211], ["N", 0.8333, 0.5, 0.1211], ["N", 0.0, 0.8333, 0.1211], ["N", 1.0, 0.3333, 0.1211], ["Ga", 0.1667, 0.6667, 0.1618], ["Ga", 0.3333, 1.0, 0.1618], ["Ga", 0.1667, 0.1667, 0.1618], ["Ga", 0.3333, 0.5, 0.1618], ["Ga", 0.5, 0.8333, 0.1618], ["Ga", 0.5, 0.3333, 0.1618], ["Ga", 0.6667, 0.6667, 0.1618], ["Ga", 0.8333, 1.0, 0.1618], ["Ga", 0.6667, 0.1667, 0.1618], ["Ga", 0.8333, 0.5, 0.1618], ["Ga", 0.0, 0.8333, 0.1618], ["Ga", 1.0, 0.3333, 0.1618], ["N", 0.0, 0.5, 0.1751], ["N", 0.1667, 0.8333, 0.1751], ["N", 0.0, 0.0, 0.1751], ["N", 0.1667, 0.3333, 0.1751], ["N", 0.3333, 0.6667, 0.1751], ["N", 0.3333, 0.1667, 0.1751], ["N", 0.5, 0.5, 0.1751], ["N", 0.6667, 0.8333, 0.1751], ["N", 0.5, 0.0, 0.1751], ["N", 0.6667, 0.3333, 0.1751], ["N", 0.8333, 0.6667, 0.1751], ["N", 0.8333, 0.1667, 0.1751], ["Ga", 0.0, 0.5, 0.2157], ["Ga", 0.1667, 0.8333, 0.2157], ["Ga", 0.0, 0.0, 0.2157], ["Ga", 0.1667, 0.3333, 0.2157], ["Ga", 0.3333, 0.6667, 0.2157], ["Ga", 0.3333, 0.1667, 0.2157], ["Ga", 0.5, 0.5, 0.2157], ["Ga", 0.6667, 0.8333, 0.2157], ["Ga", 0.5, 0.0, 0.2157], ["Ga", 0.6667, 0.3333, 0.2157], ["Ga", 0.8333, 0.6667, 0.2157], ["Ga", 0.8333, 0.1667, 0.2157], ["N", 0.1667, 0.6667, 0.229], ["N", 0.3333, 1.0, 0.229], ["N", 0.1667, 0.1667, 0.229], ["N", 0.3333, 0.5, 0.229], ["N", 0.5, 0.8333, 0.229], ["N", 0.5, 0.3333, 0.229], ["N", 0.6667, 0.6667, 0.229], ["N", 0.8333, 1.0, 0.229], ["N", 0.6667, 0.1667, 0.229], ["N", 0.8333, 0.5, 0.229], ["N", 0.0, 0.8333, 0.229], ["N", 1.0, 0.3333, 0.229], ["H", 0.3333, 1.0, 0.2502], ["H", 0.1667, 0.1667, 0.2502], ["H", 0.3333, 0.5, 0.2502], ["H", 0.5, 0.8333, 0.2502], ["H", 0.6667, 0.6667, 0.2502], ["H", 0.6667, 0.1667, 0.2502], ["H", 0.8333, 0.5, 0.2502], ["H", 0.0, 0.8333, 0.2502], ["H", 1.0, 0.3333, 0.2502], ["O", 0.1075, 0.3455, 0.7081], ["O", 0.5631, 0.0777, 0.7904], ["Pr", 0.4288, 0.5029, 0.7742], ["Pr", 0.6948, 0.1603, 0.6451], ["O", 0.9231, 0.9482, 0.7363], ["Pr", 0.7767, 0.8365, 0.7771], ["O", 0.9965, 0.5506, 0.825], ["Pr", 0.0533, 0.8269, 0.7207], ["O", 0.3753, 0.5998, 0.8522], ["O", 0.0084, 0.7755, 0.8489], ["O", 0.853, 0.3524, 0.6771], ["Pr", 0.1271, 0.5921, 0.6506], ["O", 0.6425, 0.8432, 0.622], ["O", 0.4873, 0.0212, 0.6212], ["O", 0.5461, 0.4305, 0.6846], ["O", 0.4189, 0.4734, 0.9147], ["O", 0.6557, 0.3297, 0.6241], ["O", 0.3538, 0.7837, 0.6539], ["O", 0.8499, 0.6559, 0.9595], ["Pr", 0.7765, 0.5638, 0.8238], ["O", 0.4315, 0.9445, 0.8719], ["O", 0.5477, 0.4513, 0.9667], ["O", 0.6507, 0.7829, 0.961], ["O", 0.41, 0.2089, 0.8587], ["O", 0.8232, 0.1788, 0.9648], ["Pr", 0.7826, 0.5141, 0.6882], ["O", 0.9047, 0.292, 0.7543], ["Pr", 0.4198, 0.21, 0.7089], ["Pr", 0.5195, 0.8314, 0.841], ["Pr", 0.6536, 0.6022, 0.9304], ["O", 0.8564, 0.6847, 0.8971], ["O", 0.7209, 0.0779, 0.8476], ["O", 0.2708, 0.0386, 0.9147], ["Pr", 0.7528, 0.194, 0.7168], ["O", 0.0157, 0.0206, 0.6254], ["O", 0.6055, 0.441, 0.7884], ["O", 0.8076, 0.6521, 0.6235], ["Pr", 0.3718, 0.491, 0.7018], ["Pr", 0.9289, 0.1751, 0.8762], ["O", 0.3244, 0.3498, 0.8148], ["O", 0.8589, 0.3434, 0.8952], ["Sc", 0.7509, 0.8727, 0.7081], ["Pr", 0.8025, 0.2107, 0.8065], ["O", 0.5448, 0.7496, 0.7913], ["Pr", 0.3998, 0.8423, 0.6994], ["Pr", 0.0336, 0.8407, 0.9349], ["O", 0.6464, 0.6341, 0.7436], ["O", 0.2748, 0.2321, 0.6742], ["Pr", 0.7714, 0.3242, 0.9397], ["Pr", 0.4398, 0.8562, 0.7691], ["Pr", 0.1868, 0.5096, 0.8205], ["Pr", 0.7749, 0.9878, 0.9396], ["Pr", 0.1091, 0.1408, 0.8182], ["Sc", 0.8757, 0.8376, 0.8676], ["Pr", 0.6066, 0.1871, 0.8772], ["Pr", 0.8262, 0.8387, 0.6455], ["Pr", 0.0651, 0.2221, 0.6618], ["O", 0.8453, 0.0433, 0.6826], ["Pr", 0.4689, 0.2169, 0.8106], ["O", 0.2798, 0.5053, 0.6598], ["Pr", 0.4734, 0.3681, 0.6395], ["O", 0.2182, 0.3253, 0.9613], ["O", 0.689, 0.3228, 0.8334], ["O", 0.6324, 0.9408, 0.7303], ["O", 0.1437, 0.7841, 0.6209], ["O", 0.133, 0.6743, 0.6947], ["O", 0.2329, 0.0179, 0.8132], ["O", 0.1979, 0.788, 0.7557], ["O", 0.0477, 0.0452, 0.8609], ["O", 0.4841, 0.157, 0.9745], ["O", 0.5997, 0.3523, 0.915], ["Pr", 0.0967, 0.5345, 0.736], ["O", 0.2078, 0.8687, 0.9633], ["O", 0.8598, 0.7656, 0.6891], ["O", 0.8967, 0.2105, 0.6212], ["O", 0.1633, 0.7446, 0.9028], ["O", 0.3195, 0.1637, 0.6192], ["O", 0.9807, 0.9886, 0.9596], ["O", 0.2647, 0.9695, 0.6979], ["O", 0.1477, 0.3566, 0.8906], ["O", 0.0072, 0.4747, 0.9581], ["O", 0.3422, 0.6945, 0.9569], ["Sc", 0.7316, 0.521, 0.7539], ["O", 0.5466, 0.0955, 0.6861], ["Pr", 0.1157, 0.7825, 0.8019], ["Pr", 0.0661, 0.213, 0.7479], ["O", 0.353, 0.652, 0.7315], ["O", 0.6216, 0.0752, 0.9214], ["O", 0.7317, 0.7468, 0.8384], ["O", 0.473, 0.5469, 0.6171], ["Pr", 0.3743, 0.8962, 0.9282], ["Pr", 0.9852, 0.5859, 0.8783], ["Pr", 0.2892, 0.9788, 0.646], ["O", 0.0155, 0.2818, 0.8336], ["O", 0.9071, 0.5869, 0.7304], ["O", 0.8238, 0.9375, 0.8968], ["O", 0.1614, 0.5069, 0.6057], ["O", 0.3262, 0.3135, 0.7404], ["Pr", 0.3846, 0.2613, 0.9384], ["O", 0.3129, 0.7652, 0.812], ["Sc", 0.4698, 0.6958, 0.644], ["O", 0.5677, 0.7399, 0.6805], ["Pr", 0.2028, 0.4806, 0.9335], ["Pr", 0.3514, 0.3988, 0.8702], ["Pr", 0.2363, 0.9724, 0.8673], ["O", 0.187, 0.4441, 0.7745], ["O", 0.6572, 0.3434, 0.7274], ["O", 0.8744, 0.69, 0.7835], ["O", 0.9189, 0.0714, 0.7893]]}, "definitions": "The barrier for holes is the channel's valence edge less the insulator's, and that for electrons is the insulator's conduction edge less the channel's. By our own rule, the glass's valence edge passes over one filled level for every 20 anions, which in oxides usually puts it 0.2 to 0.7 eV under the highest, and with nitrogen can put it further. Its conduction edge passes over up to as many empty levels that are spread over fewer than ten atoms.", "run_times": ["r²SCAN and HSE06 on the channel's crystal in our DFT code (4 atoms): 11 s on 16 vCPUs (Intel Xeon).", "melt, quench and vibrations of the glass with PET-MAD, 6 runs (95 atoms): 1,530 to 3,794 s each on 4 vCPUs (AMD EPYC).", "r²SCAN relaxation of the glass in our DFT code, 6 runs (95 atoms): 206 to 412 s each on 16 vCPUs (AMD EPYC).", "levels of the glass in our DFT code, once with HSE06 and twice with dielectric-dependent PBE0, 6 runs (95 atoms): 290 to 715 s each on 16 vCPUs (AMD EPYC, Intel Xeon).", "melt and quench of the insulator on the channel with PET-MAD, 10 runs (277 atoms): 721 to 3,593 s each on 16 vCPUs (AMD EPYC, Intel Xeon).", "r²SCAN relaxation of the stack in our DFT code, 10 runs (367 atoms): 725 to 1,431 s each on 16 vCPUs (Intel Xeon)."]}